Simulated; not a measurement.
{"formula": "Gd3(BO3)S3", "space_group": "P-1", "property": "infrared spectrum", "method": {"name": "r²SCAN, from the harmonic vibrations at Γ and the Born charges, with those charges from Berry phases, and with the electronic permittivity in PBEsol", "program": "dft", "known_error": "In our tests of r²SCAN on 200 measured infrared and Raman lines of 41 crystals, half of the frequencies were within 1.6% and nine in ten within 7%, soft ones worst, but no intensity was compared with a measurement; none of those tests was on a magnet."}, "notes": ["By symmetry, the optical modes are 30Ag, seen in Raman spectra alone; and 27Au, seen in infrared spectra alone.", "Only a few kinds of bond are examined in naming a mode's motion, so it may also stretch others.", "The lines are at their harmonic, transverse frequencies. Stability away from Γ wasn't calculated. Intensities are areas, averaged over directions and for a mole of the formula as it's written. A relative one has the largest as 100, and is null where symmetry forbids the line. Only the main shares of the kinetic energy are given.", "The remaining notes are on the crystal's structure and ground state.", "The gap in r²SCAN is typically 20 to 30% too narrow, by our tests.", "r²SCAN can choose the wrong magnetic order, or give one to a crystal that really has none."], "caution": "Some of these results are doubtful; see the notes after them.", "values": {"infrared_active_lines": 27, "strongest_line_cm-1": 1300, "its_intensity_km_per_mol": 1895, "total_intensity_km_per_mol": 7681, "highest_polar_longitudinal_frequency_cm-1": 1334, "lines": [{"frequency_cm-1": 66, "symmetry": "Au", "relative_intensity": 0, "raman_active": false, "kinetic_energy": "Gd 83%"}, {"frequency_cm-1": 66, "symmetry": "Ag", "relative_intensity": null, "raman_active": true, "kinetic_energy": "Gd 94%"}, {"frequency_cm-1": 70, "symmetry": "Ag", "relative_intensity": null, "raman_active": true, "kinetic_energy": "Gd 94%"}, {"frequency_cm-1": 73, "symmetry": "Au", "relative_intensity": 0, "raman_active": false, "kinetic_energy": "Gd 84%"}, {"frequency_cm-1": 81, "symmetry": "Au", "relative_intensity": 1, "raman_active": false, "kinetic_energy": "Gd 97%"}, {"frequency_cm-1": 81, "symmetry": "Ag", "relative_intensity": null, "raman_active": true, "kinetic_energy": "Gd 95%"}, {"frequency_cm-1": 85, "symmetry": "Ag", "relative_intensity": null, "raman_active": true, "kinetic_energy": "Gd 93%"}, {"frequency_cm-1": 91, "symmetry": "Ag", "relative_intensity": null, "raman_active": true, "kinetic_energy": "Gd 89%"}, {"frequency_cm-1": 95, "symmetry": "Au", "relative_intensity": 0, "raman_active": false, "kinetic_energy": "Gd 96%"}, {"frequency_cm-1": 106, "symmetry": "Ag", "relative_intensity": null, "raman_active": true, "kinetic_energy": "Gd 96%"}, {"frequency_cm-1": 118, "symmetry": "Ag", "relative_intensity": null, "raman_active": true, "kinetic_energy": "Gd 88%"}, {"frequency_cm-1": 123, "symmetry": "Au", "relative_intensity": 4, "raman_active": false, "kinetic_energy": "O 72%, Gd 16%"}, {"frequency_cm-1": 130, "symmetry": "Ag", "relative_intensity": null, "raman_active": true, "kinetic_energy": "Gd 90%"}, {"frequency_cm-1": 138, "symmetry": "Au", "relative_intensity": 1, "raman_active": false, "kinetic_energy": "Gd 77%, S 19%"}, {"frequency_cm-1": 160, "symmetry": "Au", "relative_intensity": 7, "raman_active": false, "kinetic_energy": "Gd 79%, S 15%"}, {"frequency_cm-1": 164, "symmetry": "Ag", "relative_intensity": null, "raman_active": true, "kinetic_energy": "Gd 88%"}, {"frequency_cm-1": 172, "symmetry": "Au", "relative_intensity": 19, "raman_active": false, "kinetic_energy": "S 82%"}, {"frequency_cm-1": 177, "symmetry": "Ag", "relative_intensity": null, "raman_active": true, "kinetic_energy": "S 90%"}, {"frequency_cm-1": 190, "symmetry": "Au", "relative_intensity": 30, "raman_active": false, "kinetic_energy": "S 62%, Gd 29%"}, {"frequency_cm-1": 199, "symmetry": "Au", "relative_intensity": 30, "raman_active": false, "kinetic_energy": "S 74%, Gd 20%"}, {"frequency_cm-1": 202, "symmetry": "Ag", "relative_intensity": null, "raman_active": true, "kinetic_energy": "S 71%, O 18%"}, {"frequency_cm-1": 202, "symmetry": "Au", "relative_intensity": 19, "raman_active": false, "kinetic_energy": "S 76%"}, {"frequency_cm-1": 209, "symmetry": "Au", "relative_intensity": 9, "raman_active": false, "kinetic_energy": "S 60%, O 28%"}, {"frequency_cm-1": 209, "symmetry": "Ag", "relative_intensity": null, "raman_active": true, "kinetic_energy": "O 46%, S 43%"}, {"frequency_cm-1": 217, "symmetry": "Au", "relative_intensity": 44, "raman_active": false, "kinetic_energy": "O 38%, S 36%, Gd 21%"}, {"frequency_cm-1": 218, "symmetry": "Ag", "relative_intensity": null, "raman_active": true, "kinetic_energy": "S 62%, O 33%"}, {"frequency_cm-1": 232, "symmetry": "Ag", "relative_intensity": null, "raman_active": true, "kinetic_energy": "S 50%, O 36%"}, {"frequency_cm-1": 235, "symmetry": "Ag", "relative_intensity": null, "raman_active": true, "kinetic_energy": "O 45%, S 41%"}, {"frequency_cm-1": 239, "symmetry": "Au", "relative_intensity": 9, "raman_active": false, "kinetic_energy": "S 80%"}, {"frequency_cm-1": 244, "symmetry": "Ag", "relative_intensity": null, "raman_active": true, "kinetic_energy": "S 87%"}, {"frequency_cm-1": 246, "symmetry": "Au", "relative_intensity": 3, "raman_active": false, "kinetic_energy": "S 61%, O 31%"}, {"frequency_cm-1": 252, "symmetry": "Ag", "relative_intensity": null, "raman_active": true, "kinetic_energy": "S 94%"}, {"frequency_cm-1": 262, "symmetry": "Ag", "relative_intensity": null, "raman_active": true, "kinetic_energy": "S 74%, O 17%"}, {"frequency_cm-1": 265, "symmetry": "Au", "relative_intensity": 5, "raman_active": false, "kinetic_energy": "S 70%, O 25%"}, {"frequency_cm-1": 269, "symmetry": "Ag", "relative_intensity": null, "raman_active": true, "kinetic_energy": "S 62%, O 33%"}, {"frequency_cm-1": 274, "symmetry": "Ag", "relative_intensity": null, "raman_active": true, "kinetic_energy": "S 72%, O 18%"}, {"frequency_cm-1": 277, "symmetry": "Au", "relative_intensity": 0, "raman_active": false, "kinetic_energy": "S 49%, O 44%"}, {"frequency_cm-1": 301, "symmetry": "Ag", "relative_intensity": null, "raman_active": true, "kinetic_energy": "S 63%, O 30%"}, {"frequency_cm-1": 306, "symmetry": "Au", "relative_intensity": 3, "raman_active": false, "kinetic_energy": "S 55%, O 33%"}, {"frequency_cm-1": 319, "symmetry": "Au", "relative_intensity": 1, "raman_active": false, "kinetic_energy": "S 58%, O 32%"}, {"frequency_cm-1": 321, "symmetry": "Ag", "relative_intensity": null, "raman_active": true, "kinetic_energy": "O 54%, S 36%"}, {"frequency_cm-1": 347, "symmetry": "Au", "relative_intensity": 9, "raman_active": false, "kinetic_energy": "O 72%, S 15%", "motion": "stretches Gd–O"}, {"frequency_cm-1": 357, "symmetry": "Ag", "relative_intensity": null, "raman_active": true, "kinetic_energy": "O 79%", "motion": "turns BO₃ groups"}, {"frequency_cm-1": 360, "symmetry": "Au", "relative_intensity": 3, "raman_active": false, "kinetic_energy": "O 88%", "motion": "turns BO₃ groups"}, {"frequency_cm-1": 388, "symmetry": "Ag", "relative_intensity": null, "raman_active": true, "kinetic_energy": "O 82%", "motion": "stretches Gd–O"}, {"frequency_cm-1": 596, "symmetry": "Au", "relative_intensity": 5, "raman_active": false, "kinetic_energy": "O 91%", "motion": "bends BO₃ groups"}, {"frequency_cm-1": 598, "symmetry": "Ag", "relative_intensity": null, "raman_active": true, "kinetic_energy": "O 93%", "motion": "bends BO₃ groups"}, {"frequency_cm-1": 606, "symmetry": "Au", "relative_intensity": 4, "raman_active": false, "kinetic_energy": "O 90%", "motion": "bends BO₃ groups"}, {"frequency_cm-1": 614, "symmetry": "Ag", "relative_intensity": null, "raman_active": true, "kinetic_energy": "O 89%", "motion": "bends BO₃ groups"}, {"frequency_cm-1": 712, "symmetry": "Au", "relative_intensity": 19, "raman_active": false, "kinetic_energy": "B 78%, O 22%", "motion": "bends BO₃ groups"}, {"frequency_cm-1": 723, "symmetry": "Ag", "relative_intensity": null, "raman_active": true, "kinetic_energy": "B 73%, O 26%", "motion": "bends BO₃ groups"}, {"frequency_cm-1": 930, "symmetry": "Au", "relative_intensity": 0, "raman_active": false, "kinetic_energy": "O 99%", "motion": "stretches B–O symmetrically"}, {"frequency_cm-1": 932, "symmetry": "Ag", "relative_intensity": null, "raman_active": true, "kinetic_energy": "O 100%", "motion": "stretches B–O symmetrically"}, {"frequency_cm-1": 1230, "symmetry": "Au", "relative_intensity": 77, "raman_active": false, "kinetic_energy": "B 73%, O 27%", "motion": "stretches B–O antisymmetrically"}, {"frequency_cm-1": 1238, "symmetry": "Ag", "relative_intensity": null, "raman_active": true, "kinetic_energy": "B 73%, O 26%", "motion": "stretches B–O antisymmetrically"}, {"frequency_cm-1": 1293, "symmetry": "Ag", "relative_intensity": null, "raman_active": true, "kinetic_energy": "B 75%, O 25%", "motion": "stretches B–O antisymmetrically"}, {"frequency_cm-1": 1300, "symmetry": "Au", "relative_intensity": 100, "raman_active": false, "kinetic_energy": "B 74%, O 25%", "motion": "stretches B–O antisymmetrically"}]}, "structure": {"cell": {"a": 3.983, "b": 7.609, "c": 11.186, "alpha": 91.25, "beta": 91.24, "gamma": 90.49}, "sites": [["Gd", "2i", 0.2262, 0.2379, 0.006], ["Gd", "2i", 0.2294, 0.6298, 0.6771], ["Gd", "2i", 0.2639, 0.1397, 0.6477], ["B", "2i", 0.3912, 0.5602, 0.1478], ["O", "2i", 0.2654, 0.6297, 0.0442], ["O", "2i", 0.2776, 0.4014, 0.1882], ["O", "2i", 0.3216, 0.3638, 0.802], ["S", "2i", 0.2367, 0.6264, 0.4176], ["S", "2i", 0.252, 0.9413, 0.8602], ["S", "2i", 0.2533, 0.1158, 0.395]], "relaxed_in": "r²SCAN", "starting_structure": "a measured one from the Crystallography Open Database"}, "ground_state": {"method": "r²SCAN", "program": "dft", "energy_above_hull_meV_per_atom": 0, "magnetic_order": "antiferromagnetic", "kind_of_order_is_decided_in_this_method": false}, "notes_on_the_results": {"notes": ["Those differ slightly, which adds to the error of any difference between the runs, and can by itself fail a check.", "HSE06 gave no electronic permittivity. The response to a field didn't converge with the k-points of our usual mesh, and no finer one was run. So PBEsol stood in for HSE06. In our tests PBEsol+U's value was 8 to 34% above HSE06's in seven magnets, and 81% in one with a narrow gap, so it doesn't compare well with another crystal's in HSE06.", "The Born charges, as means over directions and each element's atoms, are 3.97 for Gd, 2.38 for B, −2.34 for O and −2.43 for S. A line's dipole needn't follow from the mean Born charges, since their principal values run from 0.84 to 3.42 for B, from −3.41 to −1.43 for O and from −3.06 to −1.64 for S.", "The remaining notes are on the crystal's structure and ground state.", "The magnetic order is undecided, since the lowest states are too close to rank with confidence.", "The gap depends on the order: in r²SCAN and on the same k-points, another state, with a net moment of 7.0 μB per formula unit, has a gap that is 0.21 eV narrower."]}, "run_times": {"this_property": ["r²SCAN finite-difference Γ-point phonons with their ground state (20 atoms, 48 k-points, spin-polarised): 37 min on 16 vCPUs (AMD EPYC).", "r²SCAN single point with Berry-phase polarisation, 61 runs (20 atoms, 96 k-points, spin-polarised): 36 to 82 s each on 16 vCPUs (AMD EPYC), summing to 47 min.", "HSE06 single point (20 atoms, 16 k-points, spin-polarised): 70 s on 16 vCPUs (AMD EPYC).", "HSE06 DFPT permittivity and Born charges with their ground state (20 atoms, 16 k-points, spin-polarised): 26 min on 32 vCPUs (AMD EPYC).", "PBEsol single point (20 atoms, 30 k-points, spin-polarised): 33 s on 4 vCPUs (AMD EPYC).", "PBEsol single point (20 atoms, 120 k-points, spin-polarised): 25 s on 16 vCPUs (AMD EPYC).", "PBEsol single point with band energies, 2 runs (20 atoms, 120 k-points, spin-polarised): 47 s (bands at 53 k-points) and 78 s (bands at 131 k-points) on 16 vCPUs (AMD EPYC).", "PBEsol DFPT permittivity and Born charges with their ground state (20 atoms, 16 k-points, spin-polarised): 2.6 min on 16 vCPUs (AMD EPYC).", "PBEsol DFPT permittivity and Born charges with their ground state (20 atoms, 64 k-points, further k-points of its own for the field's response, spin-polarised): 2.9 min on 16 vCPUs (AMD EPYC).", "Together these used 39 vCPU-hours."]}}